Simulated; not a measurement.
{"title": "HCl breaking the Si–O back bond of (*O)₃Si(OCH₃), on α-cristobalite SiO₂(101) with 4.9 single silanols per nm²", "sort": "cleavage of a back bond", "process": "chemical etching, by neutral molecules or atoms in a vacuum, with no ions, light or solvent", "equation": "(*O)₃Si(OCH₃) + HCl(g) → (*O)₂SiCl(OCH₃) + *OH", "notation": "A star marks an atom that is bound to the rest of the solid, a dot a dangling bond, and (g) one molecule or atom in the gas.", "surface": "α-cristobalite SiO₂(101) with 4.9 single silanols per nm². On the reacting Si atom, OCH₃ took the place of OH.", "molecules": ["HCl, hydrogen chloride"], "series": [{"series": "A molecule breaks one of a surface atom's bonds (the proton's relay: none; the surface: α-cristobalite SiO₂(101) with 4.9 single silanols per nm²; the site: 1; the bond: to *O (a back bond); the atom's end groups: (OCH₃); the atom's bonds to the solid: 3)", "what_changes": "the etchant", "here": "HCl"}, {"series": "A molecule breaks one of a surface atom's bonds (the etchant: HCl; the proton's relay: none; the surface: α-cristobalite SiO₂(101) with 4.9 single silanols per nm²; the site: 1; the bond: to *O (a back bond); the atom's bonds to the solid: 3)", "what_changes": "the atom's end groups", "here": "(OCH₃)"}, {"series": "A molecule breaks one of a surface atom's bonds (the etchant: HCl; the proton's relay: none; the atom's end groups: (OCH₃); the atom's bonds to the solid: 3; the kind of bond: one to the solid)", "what_changes": "the surface and its site", "here": "α-cristobalite SiO₂(101) with 4.9 single silanols per nm²; site 1; (*O)₃Si(OCH₃); bond to *O (a back bond)"}], "method": {"slab": "The slab was cut from the bulk crystal, with two sheets of tetrahedra. Its lowest layers are held at the bulk's places, and their cut bonds are capped with H. Its top was annealed with the learned potential PET-MAD-S 1.6, and r²SCAN+rVV10 then chose among several forms. For this record DFT relaxed all but the 40 held atoms of the slab's 115 (Si₃₂CH₁₈O₆₄), in a periodic cell of 12.86 by 12.86 Å at 99° (1.63 nm²) that is 25 Å high. The cell's sides and the held atoms' places were set beforehand, with our DFT code, another plane-wave PAW code.", "dft": "Plane-wave PAW DFT in VASP 6.6.1, with a cutoff of 500 eV, the Γ point alone, Gaussian smearing of 0.01 eV and a dipole correction. Each gas is one molecule in a box, at the same cutoff. The PAW datasets are VASP's C_GW_new, Cl_h, H_GW, O_GW_new and Si, whose projectors are applied in real space on slabs. Structures were converged on r²SCAN+rVV10's own forces, to 0.03 eV/Å unless a doubt says otherwise, by our optimiser, in which a learned potential only chooses the next point. Each energy is then a single point from a fresh start, with its total moment held at a whole number. Where a closed shell on a slab had orbitals that polarise easily, or a narrow gap, a start with opposed moments was tried too, and a triplet if that won, if the gap was narrow or, in r²SCAN+rVV10, if one atom had filled and empty levels close together. A molecule with a small gap was tried at other total moments. Other methods began from r²SCAN+rVV10's moments, and on a slab kept an open shell's total. The lowest state is given, and that search can miss a lower one. The values in HSE06-D3(BJ), rev-vdW-DF2 and RPBE are such single points on r²SCAN+rVV10's structures, and not those methods' own minima or saddles. RPBE has no dispersion term, so can put a state that dispersion binds, as it does a large adsorbed molecule, far too high. Short launches in RPBE start each run, seed its spins, and print the charges of r²SCAN+rVV10's orbitals, which they then hold still. Their energies and forces, of which VASP can warn, aren't used. HSE06's exact exchange is on VASP's coarser grid (PRECFOCK = Fast), which by an estimate puts about 1% of such cases off by 0.02 to 0.05 eV, or over 10% of a small value.", "search": "Paths were searched with the potential PET-MAD (PET-MAD-S 1.6, learned from r²SCAN without spin), with D3(BJ) added. From 3 choices of reacting atoms it relaxed 174 poses with the bonds half made, tried to climb from 25 of them to saddles, and drove the bonds from 16 other starts, and found 33 paths, repeats included. 6 of the lowest paths were then tried in DFT. The record gives one that runs downhill from the gas if there is one, and otherwise the lowest, preferring those without side reactions. Each saddle has a negative curvature in DFT, and was followed down on both sides. A lower path, or another reaction altogether, may exist. Any barrier between the gas and the path's start wasn't searched for in DFT. Beside those counts, a second search from 39 new starts, with another learned potential, offered DFT two further paths. The lowest product was also sought by a second search, from new starts.", "clusters": "A value “on a cluster” is the slab's in HSE06-D3(BJ), plus the named method's less HSE06-D3(BJ)'s on H7ClO4Si2, which is cut from each structure around the reacting atoms, with H on its 6 cut bonds. A gas is its own cluster. Those runs are PySCF's, all-electron and scalar-relativistic (X2C), with density fitting and no counterpoise correction. The functionals are in x2c-TZVPPall with added diffuse functions, and the VV10 and rVV10 terms are evaluated on densities that were converged without them. CCSD(T) is on restricted Hartree–Fock orbitals in x2c-TZVPPall, with a frozen core, and without the empty natural orbitals that MP2 and HSE06 hardly fill. MP2 adds those orbitals and the step to x2c-QZVPPall with diffuse functions, without extrapolating. Whatever the cluster leaves out, such as most of a molecule's binding by dispersion, stays the hybrid's. As a test of the cut, the change from r²SCAN+rVV10 to HSE06-D3(BJ) in the barrier differs by 0.01 eV between cluster and slab, or 1% of that value. In six steps of deposition, ωB97M-V's values on a cluster lay a mean 0.07 eV (6%) from its values on the whole slab in our DFT code, mostly binding more, and 0.19 eV (25%) for one adsorption.", "zero_point_terms": "They are harmonic, from the vibrations of 8 atoms at and around the reacting bonds, with all the others held. DFT's are from central differences of 0.03 Å, which soften the turning of an X–H, so that a free H₂'s or HF's reads up to about 200i cm⁻¹. "}, "known_errors": ["Where 17 saddles from the same search were set against experiments, mostly for small molecules on silicon and metals, r²SCAN+rVV10's energy from the gas was off by 0.38 eV on average (70% of their mean size), and too low in 16. Against seven measured activation energies of eliminations from silanes, halodisilanes and germanes in the gas, r²SCAN+rVV10 with zero-point terms was off by 0.18 eV on average (8%), and missed our mark on the changes between like reactions (0.28 eV off, or about 100% of their mean size). On those molecules ωB97M-V (7%) and CCSD(T) (5%) met our marks. The highest step of one atom's removal didn't predict the measured activation energies of eight whole etches of Si and SiO₂, and missed our mark. Three of those, all by halogens or their atoms, had a stage for which no path to a stable product was found, and the other five were off by 0.8 eV on average (about 80%). These checks, and any counts of repeated searches, are from calculations in our DFT code, another code. The quickest 26 of 28 steps that were searched afresh in both codes had the same sort of outcome, though in one a search found only a part of the path. Their r²SCAN+rVV10 barriers and other energies differed by a mean 0.018 eV (under 2%), and by at most 0.05 eV but for two reaction energies (0.13 and 0.28 eV), whose searches probably found different products. The other 2 weren't compared.", "In a random 44 steps with a whole barrier, a harder search from another seed moved that by a mean 0.04 eV (3%), and lowered no highest saddle by over 0.05 eV, but in two it found only a barrier 0.3 or 0.5 eV (5 or 48%) higher. Of eight with a partial or stray path, it lowered one by 1.05 eV (75% of those barriers' mean). Of 11 with no barrier, it gave a saddle in one. ", "Energies are electronic ones, extrapolated to no smearing, with no zero-point, thermal or entropy terms and no spin–orbit coupling. They hold for this slab and coverage, and the slab's size wasn't varied for this case."], "reacting_bonds": {"mechanism_searched": "The reacting Si atom gains Cl, and the O atom from which it parts gains H.", "site_and_mechanism": "directly", "bonds_to_form": ["Si81–Cl116", "O78–H117"], "bonds_to_break": ["Cl116–H117", "Si81–O78"]}, "outcome": "One saddle was found on the path.", "values": [{"quantity": "barrier", "definition": "The energy of the saddle less that of the adsorbed complex. The path itself starts 0.30 eV above the latter, and no barrier between those two was calculated.", "eV": {"r²SCAN+rVV10": 1.65, "CCSD(T) on a cluster": 1.71, "HSE06-D3(BJ)": 1.67, "rev-vdW-DF2": 1.55, "RPBE": 1.69, "ωB97M-V on a cluster": 1.6}, "agreement": "The slab's 3 methods with dispersion span 0.12 eV, or 7% of r²SCAN+rVV10's value.", "zero_point_term_to_add_eV": {"r²SCAN+rVV10": 0.07}}, {"quantity": "saddle's energy from the gas", "definition": "The energy of the saddle less that of the reactants apart. It's negative where the saddle lies below the gas's level.", "eV": {"r²SCAN+rVV10": 1.15, "CCSD(T) on a cluster": 1.36, "HSE06-D3(BJ)": 1.18, "rev-vdW-DF2": 1.1, "RPBE": 1.58, "ωB97M-V on a cluster": 1.21}, "agreement": "The slab's 3 methods with dispersion agree on the sign, and span 0.08 eV, or 7% of r²SCAN+rVV10's value. RPBE, without dispersion, has the same sign as r²SCAN+rVV10.", "zero_point_term_to_add_eV": {"r²SCAN+rVV10": 0.12}}, {"quantity": "reverse barrier", "definition": "The energy of the saddle less that of the path's end.", "eV": {"r²SCAN+rVV10": 0.32, "CCSD(T) on a cluster": 0.41, "HSE06-D3(BJ)": 0.35, "rev-vdW-DF2": 0.23, "RPBE": 0.33, "ωB97M-V on a cluster": 0.35}, "agreement": "The slab's 3 methods with dispersion span 0.12 eV, or 37% of r²SCAN+rVV10's value.", "zero_point_term_to_add_eV": {"r²SCAN+rVV10": 0.0}}, {"quantity": "adsorption energy", "definition": "The energy of the adsorbed complex less that of the reactants apart. It's negative where the gas binds, before it reacts. Only places near the reacting sites were searched.", "eV": {"r²SCAN+rVV10": -0.5, "CCSD(T) on a cluster": -0.35, "HSE06-D3(BJ)": -0.48, "rev-vdW-DF2": -0.45, "RPBE": -0.11, "ωB97M-V on a cluster": -0.38}, "agreement": "The slab's 3 methods with dispersion agree on the sign, and span 0.05 eV, or 10% of r²SCAN+rVV10's value. RPBE, without dispersion, has the same sign as r²SCAN+rVV10.", "zero_point_term_to_add_eV": {"r²SCAN+rVV10": 0.05}}, {"quantity": "reaction energy", "definition": "The energy of the path's end less that of the reactants apart. It's negative where the step releases energy. The product is the minimum in which this path ends, and may not be the lowest.", "eV": {"r²SCAN+rVV10": 0.82, "CCSD(T) on a cluster": 0.95, "HSE06-D3(BJ)": 0.83, "rev-vdW-DF2": 0.87, "RPBE": 1.24, "ωB97M-V on a cluster": 0.86}, "agreement": "The slab's 3 methods with dispersion agree on the sign, and span 0.05 eV, or 6% of r²SCAN+rVV10's value. RPBE, without dispersion, has the same sign as r²SCAN+rVV10.", "zero_point_term_to_add_eV": {"r²SCAN+rVV10": 0.12}}, {"quantity": "reaction energy to the lowest product found"}], "rate_constants": {"about": "log₁₀ of rates in s⁻¹ over one saddle at one site, by harmonic transition-state theory. Each takes its method's energies, and r²SCAN+rVV10's quantum vibrations of the atoms that the zero-point terms cover, with those under 50 cm⁻¹ raised to that. The spread is that of the methods with dispersion. It isn't the whole error, since tunnelling, other paths, anharmonic motion and the other atoms' entropy are left out. None is given where a barrier is too low for the theory, or from a molecule that the method binds by under 3kT. They haven't been checked against measurements, and aren't rates of growth or etching.", "tables": [{"of": "From the gas over the saddle. It's for a free site and an ideal gas at 1 Torr, and holds while adsorbed molecules mostly desorb again. None is given where they would mostly fill the site.", "rates": [{"celsius": 25, "log10_per_second": {"r²SCAN+rVV10": -19.0, "CCSD(T) on a cluster": -22.5, "HSE06-D3(BJ)": -19.6, "rev-vdW-DF2": -18.2, "RPBE": -26.3, "ωB97M-V on a cluster": -20.1}, "spread_in_decades": 4.3}, {"celsius": 250, "log10_per_second": {"r²SCAN+rVV10": -9.8, "CCSD(T) on a cluster": -11.9, "HSE06-D3(BJ)": -10.2, "rev-vdW-DF2": -9.4, "RPBE": -14.0, "ωB97M-V on a cluster": -10.5}, "spread_in_decades": 2.5}, {"celsius": 600, "log10_per_second": {"r²SCAN+rVV10": -4.9, "CCSD(T) on a cluster": -6.1, "HSE06-D3(BJ)": -5.1, "rev-vdW-DF2": -4.6, "RPBE": -7.4, "ωB97M-V on a cluster": -5.3}, "spread_in_decades": 1.5}]}, {"of": "From the adsorbed complex over the saddle. The molecule can desorb instead, so this doesn't rank gases by how readily they react.", "rates": [{"celsius": 25, "log10_per_second": {"r²SCAN+rVV10": -16.8, "CCSD(T) on a cluster": -17.8, "HSE06-D3(BJ)": -17.1, "rev-vdW-DF2": -15.2, "RPBE": null, "ωB97M-V on a cluster": -15.9}, "spread_in_decades": 2.6}, {"celsius": 250, "log10_per_second": {"r²SCAN+rVV10": -4.2, "CCSD(T) on a cluster": -4.8, "HSE06-D3(BJ)": -4.4, "rev-vdW-DF2": -3.2, "RPBE": null, "ωB97M-V on a cluster": -3.7}, "spread_in_decades": 1.6}, {"celsius": 600, "log10_per_second": {"r²SCAN+rVV10": 2.5, "CCSD(T) on a cluster": 2.2, "HSE06-D3(BJ)": 2.4, "rev-vdW-DF2": 3.1, "RPBE": null, "ωB97M-V on a cluster": 2.8}, "spread_in_decades": 0.9}]}, {"of": "Backwards from the path's end over the saddle.", "rates": [{"celsius": 25, "log10_per_second": {"r²SCAN+rVV10": 6.9, "CCSD(T) on a cluster": 5.4, "HSE06-D3(BJ)": 6.4, "rev-vdW-DF2": 8.4, "RPBE": 6.7, "ωB97M-V on a cluster": 6.4}, "spread_in_decades": 3.0}, {"celsius": 250, "log10_per_second": {"r²SCAN+rVV10": 9.2, "CCSD(T) on a cluster": 8.4, "HSE06-D3(BJ)": 8.9, "rev-vdW-DF2": 10.1, "RPBE": 9.1, "ωB97M-V on a cluster": 8.9}, "spread_in_decades": 1.7}, {"celsius": 600, "log10_per_second": {"r²SCAN+rVV10": 10.4, "CCSD(T) on a cluster": 9.9, "HSE06-D3(BJ)": 10.3, "rev-vdW-DF2": 11.0, "RPBE": 10.4, "ωB97M-V on a cluster": 10.3}, "spread_in_decades": 1.1}]}]}, "states": {"about": "All of these are r²SCAN+rVV10's, unless a key names another method. An atom's number is its place in the cell, and a bonded neighbour is any atom within about 1.3 times the sum of the covalent radii, which at a saddle can be a mere contact. Energies count from the surface before the step, with any arriving gas far away. An imaginary wavenumber is from DFT's curvature along a direction that the optimiser's model gave, so its size is roughly a lower limit. Stiff vibrations are the harmonic ones above 1300 cm⁻¹, of the atoms around the reacting bonds alone. A slab's gap and edges are those of the whole thin slab at its k-points, surface states and underside included, so they aren't the material's own. Where a molecule has no bound empty level, its LUMO is a state of its box. The dipole is the whole cell's, and is positive where its positive end is on top. Bader's charges are from VASP's smooth valence density, in basins that critic2 found, and in tests lay up to 0.23 e from those of our DFT code (about 6% of Si's, and 10% of H's). ", "in_order": [{"state": "the surface before the step", "is": "a minimum", "lengths_Å": {"Si81–O78": 1.62}, "bonded_neighbours_Å": {"O78": "Si81 1.62, Si54 1.62", "Si81": "O78 1.62, O85 1.62, O111 1.62, O57 1.62"}, "bader_charges_e": {"O78": -1.63, "Si81": 3.24}, "gap_eV": {"r²SCAN+rVV10": 6.26, "HSE06-D3(BJ)": 7.31}, "band_edges_from_the_vacuum_eV": {"r²SCAN+rVV10": {"highest_filled": -7.68, "lowest_empty": -1.42}, "HSE06-D3(BJ)": {"highest_filled": -8.57, "lowest_empty": -1.26}}, "dipole_e_Å": 0.04, "angles_deg": {"Si81–O78–Si54": 138}}, {"state": "the arriving gas", "is": "a molecule of HCl", "lengths_Å": {"Cl116–H117": 1.28}, "stiff_vibrations_per_cm": [2979], "bonded_neighbours_Å": {"Cl116": "H117 1.28", "H117": "Cl116 1.28"}, "bader_charges_e": {"Cl116": -0.3, "H117": 0.3}, "homo_lumo_gap_eV": {"r²SCAN+rVV10": 7.79, "HSE06-D3(BJ)": 8.3}}, {"state": "the adsorbed complex", "is": "a minimum off the path, the lowest that was found with the gas whole, which may lie at another site", "energy_eV": -0.5, "lengths_Å": {"Cl116–H117": 1.4, "H117–O111": 1.42, "Cl116–H102": 2.26}, "stiff_vibrations_per_cm": [1585], "bonded_neighbours_Å": {"H102": "O98 0.97", "O111": "C112 1.45, Si81 1.65", "Cl116": "H117 1.40", "H117": "Cl116 1.40"}, "bader_charges_e": {"H102": 0.69, "O111": -1.36, "Cl116": -0.52, "H117": 0.47, "sum over the atoms from the gas": -0.05}, "gap_eV": {"r²SCAN+rVV10": 6.65, "HSE06-D3(BJ)": 7.69}, "dipole_e_Å": -0.07}, {"state": "the path's start", "is": "a minimum", "energy_eV": -0.2, "lengths_Å": {"Si81–Cl116": 3.72, "O78–H117": 2.0, "Cl116–H117": 1.3, "Si81–O78": 1.63}}, {"state": "the saddle", "is": "a saddle", "energy_eV": 1.15, "lengths_Å": {"Si81–Cl116": 2.39, "O78–H117": 0.98, "Cl116–H117": 2.13, "Si81–O78": 1.88}, "angles_deg": {"H117–Cl116–Si81": 60, "O78–Si81–Cl116": 75, "Cl116–H117–O78": 111, "Si81–O78–H117": 100}, "stiff_vibrations_per_cm": [3436], "bonded_neighbours_Å": {"O78": "H117 0.98, Si54 1.69, Si81 1.88", "Si81": "O85 1.62, O111 1.65, O57 1.65, O78 1.88, Cl116 2.39", "Cl116": "Si81 2.39", "H117": "O78 0.98"}, "bader_charges_e": {"O78": -1.52, "Si81": 3.16, "Cl116": -0.74, "H117": 0.67, "sum over the atoms from the gas": -0.07}, "gap_eV": {"r²SCAN+rVV10": 5.72, "HSE06-D3(BJ)": 6.74}, "dipole_e_Å": -0.16}, {"state": "the path's end", "is": "a minimum", "energy_eV": 0.82, "lengths_Å": {"Si81–Cl116": 2.07, "O78–H117": 0.96, "Cl116–H117": 3.32, "Si81–O78": 2.9}, "stiff_vibrations_per_cm": [3774], "bonded_neighbours_Å": {"O78": "H117 0.96, Si54 1.62", "Si81": "O111 1.61, O85 1.62, O57 1.62, Cl116 2.07", "Cl116": "Si81 2.07", "H117": "O78 0.96"}, "bader_charges_e": {"O78": -1.51, "Si81": 3.17, "Cl116": -0.76, "H117": 0.7, "sum over the atoms from the gas": -0.06}, "gap_eV": {"r²SCAN+rVV10": 6.0, "HSE06-D3(BJ)": 7.03}, "dipole_e_Å": -0.03}]}, "structures": {"about": "Positions in Å of the reacting groups and the atoms that hold them, with the vacuum along +z. The minima and saddles are r²SCAN+rVV10's. The slab is periodic in its plane, so two bonded atoms may be printed a cell apart.", "the path's start": "Si54 4.61 0.37 11.32; O57 7.33 -1.56 11.54; O78 5.80 0.36 12.45; Si81 7.17 -0.48 12.73; O85 8.41 0.55 12.83; O111 6.96 -1.26 14.14; Cl116 5.72 1.49 15.53; H117 5.76 1.19 14.27", "the saddle": "Si54 4.71 0.36 11.29; O57 7.34 -1.53 11.72; O78 6.11 0.54 12.23; Si81 7.38 -0.57 13.07; O85 8.57 0.52 12.95; O111 7.75 -1.79 14.11; Cl116 6.09 0.35 14.86; H117 5.99 1.22 12.92", "the path's end": "Si54 4.67 0.42 11.25; O57 7.62 -1.80 12.18; O78 5.78 0.63 12.41; Si81 8.05 -0.86 13.43; O85 8.44 0.62 12.90; O111 9.27 -1.49 14.28; Cl116 6.53 -0.83 14.84; H117 6.39 1.38 12.37"}, "run_times": ["relaxations with the learned potential PET-MAD and D3(BJ) (115 atoms): 118 s on 8 vCPUs (Intel Xeon).", "search for the lowest product with the learned potential PET-MAD and D3(BJ) (117 atoms): 540 s on 16 vCPUs (AMD EPYC).", "search for the step's paths with the learned potential PET-MAD and D3(BJ) (117 atoms): 4,534 s on 16 vCPUs (AMD EPYC).", "starts for a second search with the learned potential PET-MAD and D3(BJ) (117 atoms): 547 s on 8 vCPUs (AMD EPYC).", "searches for saddles and their ends with a learned potential, and not DFT (117 atoms): 66 s on one shared H100.", "single points on a second search's paths with the learned potential PET-MAD and D3(BJ) (117 atoms): 141 s on 4 vCPUs (AMD EPYC).", "first guesses at the step's saddles with the learned potential PET-MAD and D3(BJ) (117 atoms): 765 s on 16 vCPUs (AMD EPYC).", "relaxations with a learned potential, and not DFT (117 atoms): 54 s on one shared H100.", "checks of the proposed structures with the learned potential PET-MAD and D3(BJ) (117 atoms): 18 s on 8 vCPUs (AMD EPYC).", "single points of a molecule or a capped cluster in HSE06-D3(BJ), ωB97M-V, r²SCAN+rVV10, in a triple-zeta basis, in PySCF, 5 runs (2 to 14 atoms): 6 to 97 s each on 8 vCPUs (AMD EPYC).", "CCSD(T) of a molecule or a capped cluster in a triple-zeta basis, with MP2 in a quadruple-zeta one, in PySCF, 2 runs (2 to 12 atoms): 8 to 139 s each on 8 vCPUs (AMD EPYC).", "CCSD(T) of a molecule or a capped cluster in a triple-zeta basis, with MP2 in a quadruple-zeta one, in PySCF, 3 runs (14 atoms): 168 to 199 s each on 16 vCPUs (AMD EPYC, Intel Xeon)."]}